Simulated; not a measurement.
{"formula": "MnVSbO6", "space_group": "Pbcn", "property": "refractive index and optical absorption", "method": {"name": "r²SCAN+U by independent particles, moved to HSE06's gap, without excitons, local fields, phonons or spin–orbit coupling", "program": "dft", "known_error": "We have no test on magnets, and in our tests on 54 other crystals with direct gaps over 1.2 eV, it missed the refractive index measured below the gap by 3% on average."}, "notes": ["In a magnet one shift for all transitions is crude, and those within an ion's own shell, which colour many such crystals, are missing. If p, d or f levels of Sb form a band edge, spin–orbit coupling mixes them, which can brighten a weak or forbidden transition, though not one that parity forbids, and can shrink the spread between polarisations.", "The onsets share the error of HSE06's gap. In our tests on 44 magnetic insulators of 3d metals, HSE06 missed the measured gap, mostly an edge of absorption, by 0.7 eV on average, and was usually too wide.", "The remaining notes are on the crystal's structure and ground state.", "In our tests on oxides of divalent Mn or Ni, the gap in r²SCAN with a U was mostly too narrow, by up to 1.8 eV.", "r²SCAN+U can choose the wrong magnetic order, or give one to a crystal that really has none."], "caution": "The crystal's structure or ground state is in some doubt; see the notes after the results.", "values": {"refractive_index_at_long_wavelengths": 2.31, "electronic_permittivity": 5.34, "refractive_index_at_589_nm": 2.51, "refractive_index_at_589_nm_by_polarisation": {"along a": 2.68, "along b": 2.32, "along c": 2.52}, "birefringence_at_long_wavelengths": 0.22, "birefringence_at_589_nm": 0.361, "abbe_number": null, "onset_of_direct_absorption_at_1_per_μm_eV": 2.57, "onset_above_band_gap_eV": 0.48, "onset_of_direct_absorption_at_10_per_μm_eV": 2.83, "direct_absorption_at_589_nm_per_μm": 0, "efficiency_of_an_ideal_solar_cell_0.5_μm_thick_by_direct_absorption_percent": 9.6}, "structure": {"cell": {"a": 4.658, "b": 17.191, "c": 4.96}, "sites": [["Mn", "4c", 0, 0.0583, 0.25], ["V", "4c", 0, 0.3983, 0.25], ["Sb", "4c", 0, 0.7184, 0.25], ["O", "8d", 0.204, 0.3673, 0.5573], ["O", "8d", 0.2453, 0.2947, 0.0752], ["O", "8d", 0.2485, 0.4571, 0.1111]], "relaxed_in": "r²SCAN+U (U = 1.7 eV on Mn and 1 eV on V)", "starting_structure": "a measured one from the Crystallography Open Database"}, "ground_state": {"method": "r²SCAN+U", "program": "dft", "energy_above_hull_meV_per_atom": 0, "magnetic_order": "ferromagnetic", "kind_of_order_is_decided_in_this_method": false}, "notes_on_the_results": {"notes": ["Every transition is moved up by 0.88 eV, which makes the least direct gap 2.37 eV, as in HSE06. The band gap in HSE06 is 2.08 eV, and without phonons nothing is absorbed between the two.", "The transition across r²SCAN+U's least direct gap, at Γ, is forbidden or nearly so: its Kane energy 2|p|²/m is under 0.01 eV. The first transition at that point whose mean Kane energy is 1 eV or more lies 1.62 eV higher.", "Some polarisation reaches 1 per μm at 2.51 eV, and at 2.62 eV all of them do, a spread of 0.11 eV. By axis, it is first reached at 2.56 eV along a, 2.51 eV along b and 2.57 eV along c. In between, the strongest absorption falls back to 0.96 per μm, at 2.56 eV.", "Up to 9 eV, the mean ε₂, smoothed, has peaks of 4.5 at 3.2 eV, 4.8 at 5.5 eV and 4.7 at 8.0 eV.", "The mean index rises by 0.3652 from 656 to 486 nm, for an Abbe number of 4.1, which doesn't count, since the crystal absorbs at or near those wavelengths.", "Sunlight (AM1.5G) offers 12.8 mA/cm² above the band gap of 2.08 eV, of which a film 500 nm thick on a mirror, with no reflection at its front, absorbs 5.9 by direct transitions. With only the radiative loss of a perfect absorber with that gap, a film's efficiency would be 9.6%.", "The remaining notes are on the crystal's structure and ground state.", "The magnetic order is undecided, since the lowest states are too close to rank with confidence."]}, "run_times": {"this_property": ["HSE06 single point with band energies (36 atoms, 18 k-points, bands at 1 k-point, spin-polarised): 94 s on 16 vCPUs (AMD EPYC).", "r²SCAN+U single point with independent-particle optics, 2 runs (36 atoms, 112 k-points, spin-polarised): 92 s (1 k-point for the optics, 84 empty bands) and 41 min (133 empty bands) on 16 vCPUs (AMD EPYC).", "Together these used 12 vCPU-hours."]}}